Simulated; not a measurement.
{"formula": "Sr2ZnS3", "space_group": "Pnma", "property": "point defect", "of": {"defect": "S on Zn's site"}, "method": {"name": "HSE06 supercell at one k-point, with the atoms held where r²SCAN left them after a search in PBEsol, and corrected for its size", "program": "VASP 6.6.1, with our DFT code for the band gap and the permittivities, and pydefect 0.10.1 for the correction", "known_error": "This sort of defect wasn't checked systematically, but donors' levels deeper than 0.1 eV were 0.3 eV from measured ones on average, and anion vacancies' 0.5 eV; it binds localised holes less deeply than our study in r²SCAN, by up to 2 eV in the widest gaps."}, "notes": ["Charges from +4 to −2 were calculated, in a supercell of 96 atoms whose images lie 11.8 Å apart. There, at one mean-value k-point, away from Γ, VASP relaxed 27 defect structures with PBEsol, and then, with r²SCAN, the best at each charge that the defect held. A relaxation stops, often at its first step in the second functional, once it is predicted to gain under 4 meV more in the first or 8 meV in the second, and that gain is counted. One that runs out of steps may have up to 50 meV left. The size correction (after Kumagai and Oba) uses a static permittivity of 11.5 to 12.2 by axis.", "VASP then ran HSE06 on six of the defect's structures and on the perfect cell, with the atoms held. Those are the states that were stable in r²SCAN or might become so, and the hybrid hasn't tested any other charge. The valence-band top is the perfect cell's highest level, moved by r²SCAN's step from its k-point to the true top, and the gap of 3.4 eV is HSE06's by our DFT code.", "Only the nearest neighbours are listed, so longer bonds may be left out.", "The remaining notes are on the crystal's structure and ground state.", "The gap in r²SCAN is typically 20 to 30% too narrow, by our tests."], "caution": "Some of these results are doubtful; see the notes after them.", "structure": {"cell": {"a": 8.481, "b": 4.072, "c": 16.438}, "sites": [["Sr", "4c", 0.0804, 0.25, 0.2149], ["Sr", "4c", 0.2424, 0.25, 0.9579], ["Zn", "4c", 0.128, 0.25, 0.6338], ["S", "4c", 0.0061, 0.25, 0.4006], ["S", "4c", 0.1812, 0.25, 0.7737], ["S", "4c", 0.3737, 0.25, 0.5719]], "relaxed_in": "r²SCAN", "starting_structure": "a calculated one from the Materials Project"}, "values": {"host_band_gap_eV": 3.38, "stable_charges": [2, 0, -2], "transition_levels": [{"charges": "+2/0", "above_valence_band_eV": 0.73, "below_conduction_band_eV": 2.65}, {"charges": "0/-2", "above_valence_band_eV": 1.58, "below_conduction_band_eV": 1.8}]}, "ground_state": {"method": "r²SCAN", "program": "our DFT code", "energy_above_hull_meV_per_atom": 36, "magnetic_order": "none"}, "notes_on_the_results": {"notes": ["As the Fermi level rises through the gap, the defect's charge goes from +2 to 0, then −2. (+2/0) lies 0.73 eV above the valence-band top and 2.65 eV below the conduction-band bottom. It takes more than one electron at once (negative U), and there the charge +1 lies 0.14 eV higher. (0/−2) lies 1.58 eV above the valence-band top and 1.80 eV below the conduction-band bottom. It takes more than one electron at once (negative U), and there the charge −1 lies 0.17 eV higher.", "Counting from the valence-band top, the study from r²SCAN's energies, in the same gap, has (+2/0) at 0.70 eV; (0/−1) unsettled at 1.51 eV; (−1/−2) at 1.73 eV. That study's energy at a charge of −1 isn't plain r²SCAN's, whose self-interaction tends to spread a carrier. The trapped hole's energy is taken from its orbital, as calculated in the same structure without that carrier.", "At a charge of +2, it has 3 S at 2.07 to 2.17 Å, where Zn had 4 S at 2.32 to 2.40 Å (of which 1 S is now 2.78 Å away), and lies 0.4 Å off the site. At a charge of 0, it has 2 S at 2.16 Å, where Zn had 4 S at 2.32 to 2.40 Å (of which 2 S are now 2.67 to 3.39 Å away), and lies 0.8 Å off the site. At a charge of −2, it has 1 S at 2.09 Å, where Zn had 4 S at 2.32 to 2.40 Å (of which 3 S are now 3.21 to 3.56 Å away), and lies 1.4 Å off the site, and one S atom has moved 1.2 Å away from the defect's site.", "With self-interaction taken out, the study in r²SCAN traps a hole 1.73 eV from the valence-band top, at a charge of −1. Methods can differ by half an eV or more on such a carrier, even on one structure.", "HSE06 often makes so wide a gap too narrow, by a few tenths of an eV or, in the widest, by over 2 eV, so levels may lie further from one edge or both than is given, and one just inside the true gap may be missed."]}, "run_times": {"this_property": ["Our DFT code, r²SCAN single point (24 atoms, 16 k-points): 11 s on 4 vCPUs (AMD EPYC 9R45).", "Our DFT code, HSE06 single point (24 atoms, 24 k-points): 1.8 min on 32 vCPUs (AMD EPYC).", "Our DFT code, r²SCAN single point with band energies (24 atoms, 32 k-points, bands at 4 k-points): 33 s on 4 vCPUs (AMD EPYC).", "Our DFT code, r²SCAN DFPT Γ-point phonons, permittivity and Born charges with their ground state (24 atoms, 30 k-points, further k-points of its own for the field's response): 2.3 min on 16 vCPUs (AMD EPYC).", "pydefect, finite-size charge corrections, 36 runs: 2 to 6 s each on 4 vCPUs, summing to 96 s.", "Its runs, timed or not, include those on the perfect crystal, and the semilocal search for the defect's structures."]}}